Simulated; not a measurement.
{"formula": "Cs3BaMg2Br9", "space_group": "P-3m1", "property": "electric field gradients and quadrupole couplings", "method": {"name": "r²SCAN+rVV10", "program": "dft", "known_error": "In our tests on 74 crystals, 83 quadrupole couplings of various elements lay typically 10% from the measured ones, and within 25% four times in five, though small ones can be far off."}, "notes": ["The gradients are for atoms at rest. Vzz is the tensor's principal value of largest size. A coupling is the size of eQVzz/h, for the isotope's tabulated quadrupole moment Q (Stone, IAEA, INDC(NDS)-0833, 2021). A site's number counts its element's sites in the structure's order.", "The remaining notes are on the crystal's structure and ground state.", "The gap of a halide in r²SCAN+rVV10 is typically 25 to 35% too narrow, by our tests."], "structure": {"cell": {"a": 7.848, "c": 9.94}, "sites": [["Cs", "1a", 0, 0, 0], ["Cs", "2d", "1/3", "2/3", 0.3115], ["Ba", "1b", 0, 0, 0.5], ["Mg", "2d", "1/3", "2/3", 0.8496], ["Br", "3e", 0.5, 0, 0], ["Br", "6i", 0.1771, 0.8229, 0.6939]], "relaxed_in": "r²SCAN+rVV10", "starting_structure": "a calculated one from the Alexandria database"}, "values": {"sites": {"Cs1": {"Vzz_1e21_V_per_m2": 0.162, "asymmetry": 0.0, "isotope": "133Cs", "quadrupole_coupling_size_MHz": 0.013, "highest_NQR_line_MHz": 0.003}, "Cs2": {"Vzz_1e21_V_per_m2": 1.18, "asymmetry": 0.0, "isotope": "133Cs", "quadrupole_coupling_size_MHz": 0.098, "highest_NQR_line_MHz": 0.021}, "Ba": {"Vzz_1e21_V_per_m2": -4.57, "asymmetry": 0.0, "isotope": "137Ba", "quadrupole_coupling_size_MHz": 26.1, "highest_NQR_line_MHz": 13.0}, "Mg": {"Vzz_1e21_V_per_m2": 0.071, "asymmetry": 0.0, "isotope": "25Mg", "quadrupole_coupling_size_MHz": 0.343, "highest_NQR_line_MHz": 0.103}, "Br1": {"Vzz_1e21_V_per_m2": 19.0, "asymmetry": 0.04, "Vzz_axis": "towards a neighbouring Mg", "isotope": "79Br", "quadrupole_coupling_size_MHz": 142, "highest_NQR_line_MHz": 71.0}, "Br2": {"Vzz_1e21_V_per_m2": 10.3, "asymmetry": 0.13, "Vzz_axis": "towards a neighbouring Mg", "isotope": "79Br", "quadrupole_coupling_size_MHz": 77.2, "highest_NQR_line_MHz": 38.7}}}, "ground_state": {"method": "r²SCAN+rVV10", "program": "dft", "energy_above_hull_meV_per_atom": 58, "magnetic_order": "none"}, "notes_on_the_results": {"notes": ["By Löwdin's projections, Br1's p orbital along the axis of Vzz holds 1.84 electrons, and the two across it 1.89 each on average; Br2's p orbital along the axis of Vzz holds 1.81 electrons, and the two across it 1.87 each on average. These counts move charge from anions to cations, so they compare only between sites with like neighbours, and to about 0.03 electron. In our tests an imbalance of under 0.2 electron followed the gradient poorly."]}, "run_times": {"this_property": ["r²SCAN+rVV10 single point with electric field gradients (15 atoms, 100 k-points): 7 s on 16 vCPUs (AMD EPYC).", "r²SCAN+rVV10 single point (15 atoms, 100 k-points): 13 s on 16 vCPUs (Intel Xeon).", "Together these used 5.3 vCPU-minutes."]}}